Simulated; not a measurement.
{"material": "Ccce AuSn₄(010) on R32 Ni₃S₂(10-11)", "family": "joints between two conductors", "design": {"substrate": "Ni3S2", "film": "AuSn4", "fit": 1}, "method": "One abrupt interface between two stoichiometric slabs in vacuum, at 0 K, with the film strained to the substrate. Each crystal was relaxed beforehand in r²SCAN+rVV10 in VASP. The learned potential PET-MAD ranked its faces and endings, and with D3 chose the arrangement, and but for a ferromagnet set the film's thinning and inner displacements and each slab's far face, which DFT holds as they are. r²SCAN+rVV10 in our DFT code (PAW, 480 eV, dipole correction) relaxed up to 6 Å on each side of the interface, and the same atoms of each slab alone, for up to three pairs of endings. The values are those of the pair with the highest work of separation less what its two cuts cost in the potential.", "check_against_measurements": {"summary": "The works were compared with published values for 30 pairs. The 6 pairs of solid elements, whose values rest on estimated surface energies, were 0.27 J/m² off (root mean square), but the 24 of a metal on a carbide, nitride or boride, mostly measured as liquid drops and then raised by 28% (the median by which the solid metals' calculated surface energies exceed their liquids' measured surface tensions), were 1.3 J/m² too high on average, and their differences hardly beat predicting none (1.15 against 1.26 J/m²). The work functions of 41 faces, nearly all of elements, were 0.31 eV off, and 0.11 eV too low on average. Works between other compounds, and the distance, are unchecked. About a fifth of the library was added after this comparison: most of its magnets, ordered alloys and semimetals, every crystal of over 24 atoms, and those with Pr, Nd or a noble gas.", "properties": {"work of separation": {"bar": "missed, with an error in a change of 1.18 J/m², against a bar of 0.45 and 1.44 for predicting no change", "least_change_taken_as_resolved": "1.45 J/m²"}, "contact potential": {"bar": "missed, with an error in a change of 0.41 eV, against a bar of 0.30 and 0.82 for predicting no change", "least_change_taken_as_resolved": "0.45 eV"}}}, "warnings": ["Nothing tests whether the two crystals would react, or whether this interface could be grown. Other faces, endings or oxygen contents can give very different values."], "caution": "Some of these results are doubtful; see the notes after them.", "substrate": {"formula": "Ni3S2", "space_group": "R32", "lattice_lengths_A": [5.659, 5.659, 7.032], "face": "(10-11)", "cells_in_the_ending": 1, "outer_planes_before_relaxing": "NiS, Ni at 1.0 Å, NiS at 2.0 Å", "bare_work_function_eV": 4.7}, "film": {"formula": "AuSn4", "space_group": "Ccce", "lattice_lengths_A": [6.533, 11.803, 6.516], "face": "(010)", "cells_in_the_ending": 1, "outer_planes_before_relaxing": "Au, Sn₄ at 1.5 Å", "bare_work_function_eV": 4.18}, "fit": "2 cells of AuSn₄(010) on 5 of Ni₃S₂(10-11), with [10-1] along [2-31-1], in 80.9 Å² and 115 atoms; the film is strained by −2.1% and −2.9% in the plane and +3.1% along its normal", "values": {"work_of_separation_J_per_m2": 0.98, "shortest_distance_across_A": 2.51, "contact_potential_eV": -0.53}, "standard_errors": {}, "definitions": {"work_of_separation_J_per_m2": "The energy to part the interface into two relaxed slabs, with the film still strained.", "shortest_distance_across_A": "The shortest distance between an atom of the substrate and one of the film.", "contact_potential_eV": "The film's work function less the substrate's, on the bare faces that join."}, "search": ["the learned potential PET-MAD, with D3's dispersion, relaxed 32 placings, and has a work of separation of 1.10 J/m² for this one", "Ni₃S₂ ends, before relaxing and in one cell of its face, in NiS, Ni at 1.0 Å, NiS at 2.0 Å", "AuSn₄ ends, before relaxing and in one cell of its face, in Au, Sn₄ at 1.5 Å"], "other_endings": [], "bonding": "shortest distance across 2.51 Å (Sn–Ni, the film's atom first); contacts within 1.17 times their covalent radii and 0.7 Å of both atoms' shortest: Sn–Ni 4.9 per nm² at 2.51–2.57 Å, Au–Ni 1.2 per nm² at 2.70 Å", "structure": {"cell_A": [[-8.004, 4.021, 0.0], [-4.099, -8.042, 0.0], [0.0, 0.0, 35.84]], "symbols": "Ni S Ni S Ni Ni S Ni S Ni Ni S Ni S Ni Ni S Ni S Ni Ni S Ni S Ni Ni S Ni S Ni Ni S Ni S Ni Ni S Ni S Ni Ni S Ni S Ni Ni S Ni S Ni Ni S Ni S Ni Ni S Ni S Ni Ni S Ni S Ni Ni S Ni S Ni Ni S Ni S Ni Au Sn Sn Sn Sn Sn Sn Sn Sn Au Au Sn Sn Sn Sn Sn Sn Sn Sn Au Au Sn Sn Sn Sn Sn Sn Sn Sn Au Au Sn Sn Sn Sn Sn Sn Sn Sn Au", "substrate_atoms": 75, "positions_from_the_learned_potential_A": [[-5.07, -3.8, 6.68], [-7.07, -2.97, 6.55], [-6.98, -0.95, 7.54], [-4.96, -0.92, 8.57], [-7.96, -2.91, 8.64], [-5.03, -3.98, 10.57], [-7.02, -2.98, 10.61], [-6.99, -0.99, 11.59], [-4.99, -0.98, 12.56], [-8.05, -2.97, 12.62], [-5.11, -4.03, 14.58], [-7.1, -3.02, 14.62], [-7.07, -1.01, 15.63], [-5.07, -0.96, 16.52], [-4.2, -2.96, 16.63], [-5.03, 0.22, 6.68], [-7.03, 1.05, 6.55], [-6.94, 3.07, 7.54], [-9.02, -4.94, 8.57], [-7.92, 1.11, 8.64], [-4.99, 0.04, 10.57], [-6.98, 1.04, 10.61], [-6.95, 3.03, 11.59], [-9.06, -4.99, 12.58], [-8.01, 1.05, 12.62], [-5.07, -0.0, 14.53], [-7.06, 1.01, 14.61], [-7.01, 3.0, 15.66], [-9.11, -4.98, 16.62], [-4.17, 1.03, 16.59], [-9.05, 0.22, 6.68], [-3.05, -2.97, 6.55], [-2.96, -0.95, 7.54], [-0.94, -0.92, 8.57], [-3.94, -2.91, 8.64], [-9.01, 0.04, 10.57], [-2.99, -2.98, 10.61], [-2.97, -0.99, 11.59], [-0.97, -0.97, 12.58], [-4.03, -2.98, 12.62], [-9.1, -0.0, 14.57], [-3.08, -3.02, 14.62], [-3.03, -1.01, 15.65], [-1.01, -0.98, 16.6], [-8.14, 1.01, 16.64], [-1.01, 0.22, 6.68], [-3.01, 1.05, 6.55], [-7.02, -4.97, 7.54], [-5.0, -4.94, 8.57], [-3.9, 1.11, 8.64], [-0.97, 0.04, 10.57], [-2.95, 1.04, 10.61], [-7.03, -5.01, 11.59], [-5.03, -5.0, 12.58], [-3.98, 1.05, 12.61], [-1.04, -0.0, 14.58], [-3.03, 1.01, 14.62], [-7.08, -5.03, 15.68], [-5.07, -4.98, 16.61], [-4.21, -7.01, 16.65], [-9.09, -3.8, 6.68], [-11.09, -2.97, 6.55], [-3.0, -4.97, 7.54], [-8.98, -0.92, 8.57], [-3.98, -6.93, 8.64], [-9.05, -3.98, 10.57], [-11.04, -2.98, 10.61], [-3.01, -5.01, 11.59], [-9.02, -0.97, 12.58], [-4.06, -7.0, 12.63], [-9.13, -4.01, 14.59], [-11.13, -3.02, 14.66], [-3.08, -5.03, 15.66], [-9.09, -0.96, 16.6], [-8.16, -2.96, 16.64], [-8.46, -4.51, 29.29], [-7.14, -2.38, 28.61], [-5.69, 1.39, 28.62], [-4.58, -1.19, 28.66], [-8.24, 0.21, 28.69], [-7.78, -3.16, 25.83], [-5.06, 2.2, 25.83], [-5.06, -1.15, 25.77], [-7.79, 0.19, 25.78], [-7.4, 2.53, 24.21], [-3.39, 0.52, 24.19], [-3.86, -1.8, 22.46], [-8.94, 0.8, 22.41], [-7.19, -1.98, 22.42], [-5.65, 1.02, 22.37], [-3.74, -2.59, 19.07], [-7.42, 0.88, 19.07], [-7.3, -2.77, 19.03], [-3.92, 0.88, 19.06], [-5.63, -0.92, 20.27], [-2.41, -2.5, 29.29], [-1.08, -0.36, 28.61], [-3.73, -4.64, 28.62], [-10.63, -3.2, 28.66], [-6.29, -5.82, 28.69], [-1.73, -1.15, 25.83], [-3.11, -3.83, 25.83], [-11.12, -3.16, 25.77], [-5.83, -5.84, 25.78], [-5.44, -3.5, 24.21], [-9.44, -1.49, 24.19], [-9.86, -3.83, 22.48], [-7.12, -5.16, 22.61], [-1.05, 0.19, 22.62], [-3.7, -5.11, 22.46], [-9.82, -4.49, 19.51], [-5.98, -5.24, 19.93], [-1.34, -0.89, 19.88], [-10.0, -0.85, 19.86], [-3.86, -6.78, 19.24]], "relaxed_positions_A": [[-5.07, -3.8, 6.68], [-7.07, -2.97, 6.55], [-6.98, -0.95, 7.54], [-4.96, -0.92, 8.57], [-7.96, -2.91, 8.64], [-5.03, -3.98, 10.57], [-7.02, -2.98, 10.61], [-6.99, -0.99, 11.59], [-4.99, -0.98, 12.57], [-8.05, -2.97, 12.62], [-5.11, -4.01, 14.56], [-7.1, -3.01, 14.63], [-7.05, -1.0, 15.63], [-5.04, -0.92, 16.55], [-4.21, -2.94, 16.61], [-5.03, 0.22, 6.68], [-7.03, 1.05, 6.55], [-6.94, 3.07, 7.54], [-9.02, -4.94, 8.57], [-7.92, 1.11, 8.64], [-4.99, 0.04, 10.57], [-6.98, 1.04, 10.61], [-6.95, 3.03, 11.59], [-9.05, -4.99, 12.58], [-8.0, 1.05, 12.62], [-5.06, 0.01, 14.54], [-7.05, 1.03, 14.62], [-6.99, 3.01, 15.67], [-9.08, -4.94, 16.64], [-4.14, 1.05, 16.61], [-9.05, 0.22, 6.68], [-3.05, -2.97, 6.55], [-2.96, -0.95, 7.54], [-0.94, -0.92, 8.57], [-3.94, -2.91, 8.64], [-9.01, 0.04, 10.57], [-2.99, -2.98, 10.61], [-2.97, -0.99, 11.59], [-0.97, -0.96, 12.59], [-4.02, -2.97, 12.62], [-9.09, 0.02, 14.56], [-3.08, -3.0, 14.62], [-3.02, -0.99, 15.64], [-1.01, -0.96, 16.62], [-8.14, 1.03, 16.63], [-1.01, 0.22, 6.68], [-3.01, 1.05, 6.55], [-7.02, -4.97, 7.54], [-5.0, -4.94, 8.57], [-3.9, 1.11, 8.64], [-0.97, 0.04, 10.57], [-2.95, 1.04, 10.61], [-7.03, -5.01, 11.59], [-5.03, -5.0, 12.57], [-3.98, 1.05, 12.61], [-1.03, 0.03, 14.58], [-3.02, 1.03, 14.62], [-7.08, -5.02, 15.68], [-5.05, -4.97, 16.61], [-4.17, -6.99, 16.67], [-9.09, -3.8, 6.68], [-11.09, -2.97, 6.55], [-3.0, -4.97, 7.54], [-8.98, -0.92, 8.57], [-3.98, -6.93, 8.64], [-9.05, -3.98, 10.57], [-11.04, -2.98, 10.61], [-3.01, -5.01, 11.59], [-9.01, -0.97, 12.58], [-4.06, -7.0, 12.63], [-9.12, -4.0, 14.59], [-11.11, -3.01, 14.66], [-3.07, -5.02, 15.63], [-9.08, -0.94, 16.59], [-8.16, -2.94, 16.66], [-8.46, -4.41, 29.43], [-7.13, -2.27, 28.74], [-5.68, 1.49, 28.75], [-4.58, -1.09, 28.79], [-8.24, 0.31, 28.82], [-7.78, -3.06, 25.96], [-5.06, 2.3, 25.97], [-5.06, -1.05, 25.9], [-7.79, 0.29, 25.92], [-7.4, 2.63, 24.34], [-3.39, 0.62, 24.32], [-4.07, -1.63, 22.58], [-8.56, 0.62, 22.47], [-7.4, -2.32, 22.44], [-5.51, 1.38, 22.41], [-3.98, -2.75, 19.11], [-7.3, 0.9, 19.01], [-7.38, -2.7, 19.1], [-3.74, 0.82, 19.09], [-5.6, -0.84, 20.42], [-2.41, -2.4, 29.43], [-1.08, -0.26, 28.74], [-3.73, -4.54, 28.75], [-10.63, -3.1, 28.79], [-6.28, -5.72, 28.82], [-1.73, -1.05, 25.96], [-3.11, -3.73, 25.97], [-11.11, -3.06, 25.9], [-5.83, -5.74, 25.92], [-5.44, -3.4, 24.34], [-9.44, -1.39, 24.32], [-10.35, -3.49, 22.53], [-6.71, -5.31, 22.59], [-1.31, -0.29, 22.57], [-3.53, -4.66, 22.48], [-9.64, -4.73, 19.77], [-5.69, -5.22, 19.82], [-1.29, -0.92, 19.63], [-9.84, -0.75, 19.78], [-3.59, -6.89, 19.3]], "largest_force_eV_per_A": 0.032}, "notes_on_the_results": {"warnings": ["The interface has rearranged, moving an atom of Au in AuSn₄ by 2.4 Å. The work includes that, and another search could end elsewhere."]}, "run_times": ["structure search with the learned potential PET-MAD and D3 (115 atoms): 199 s on 16 vCPUs (AMD EPYC).", "r²SCAN+rVV10 relaxation of a slab in our DFT code, 3 runs (40 to 115 atoms): 43 to 294 s each on 16 vCPUs (AMD EPYC, Intel Xeon).", "r²SCAN+rVV10 single point of a slab in our DFT code, 3 runs (40 to 115 atoms): 27 to 388 s each on 16 vCPUs (AMD EPYC, Intel Xeon)."]}